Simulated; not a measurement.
{"material": "amorphous Si₂N₂O", "defect": "C in place of O", "method": "These results are calculated by density functional theory, in the hybrid HSE06 unless a key names another functional. The film is modelled by 6 periodic cells, with no surface, which were chosen from 32 for a low energy, a wide gap and few dangling bonds. First the learned potential PET-MAD-S 1.6 quenched 1 from the melt at about 60 K/ps, with springs to keep hot anions from pairing; learned NEP potentials quenched 5 from the melt at about 4 K/ps and a chosen density, with springs against gas molecules, and the learned PET-MAD-S 1.6 annealed those. r²SCAN then aged each by keeping whichever of over 100 local disturbances lowered it, and r²SCAN+rVV10 relaxed it to zero stress. Plain r²SCAN then relaxed its atoms once more. Each site is a random O atom of a cell. The film only relaxes about the defect, and isn't melted or annealed with it, so an impurity that was there during growth may be bonded otherwise. Our plane-wave PAW DFT code relaxed each charge at fixed volume and spin, first in r²SCAN (500 eV) from distorted starts and from the neighbouring charges' structures, and then in HSE06 (450 eV) from the best of those, at the k-point (¼, ¼, ¼), with Γ too for the band edges. Spin–orbit coupling and zero-point motion are left out. Charged cells have Kumagai and Oba's correction, and vertical levels that of Gake et al., both in our own code, with the film's dielectric constants from perturbation theory in r²SCAN, at Γ in one to three of its cells.", "known_error": "In our tests, mostly on vacancies, H and main-group guests in oxides and nitrides, a site's thermodynamic level in HSE06 moved by 0.05 eV in VASP at the same structures (root mean square), by 0.2 in a cell four times as large, and by 0.2 with 60% more starts, which moved a mean of six sites by 0.1. Most hardly moved, and a few by 1 eV or more. Those starts moved HSE06's vertical levels by 0.4 eV, and formation energies in both HSE06 and r²SCAN by 0.2, apart from two sites in Si₃N₄. Where we compared them, HSE06's gaps of such cells lay from about 1.5 eV under measured ones (SiO₂ and AlN) to about 1 over (Nb₂O₅), so whether a level near an edge is in a real film's gap isn't settled.", "check_against_measurements": "We found no measured level of an identified defect in an amorphous nitride. In HSE06, eleven vertical levels in amorphous oxides were 0.9 eV from measured absorption, photoemission and detrapping energies (root mean square), which misses our bar of 0.6, though an absorption also has the attraction that these leave out. The error in a change was 1.2 eV, against 2.1 for predicting none. HSE06's thermodynamic levels in two silicate glasses failed against redox potentials in melts: under 80% of pairs were in order, and changes were worse than predicting none. A melt compensates each charge and these cells don't, and the errors follow the defect's charge, by about 1 eV for each unit.", "definitions": "A level is the Fermi level at which two relaxed charges are equal in energy, whatever barrier lies between them. A vertical level keeps the atoms of its first charge, and has no attraction between electron and hole. Each method's edges are its own highest filled and lowest empty levels of the same cell with nothing added. They can be tail states, and they and the film's own traps can lie on the miscoordinated atoms that a fast quench leaves. U is the level at which a charge gains an electron less that at which it loses one. It is given only at sites where every carrier is on or beside the defect, so its mean needn't be the difference of the mean levels. A carrier counts as spread if under about half of it lies in a sphere of 15 atoms' volume. So small a cell can't hold a shallow, hydrogen-like state. A state with no unpaired electron is spin-restricted. Each method has its own state of each charge, which is the lowest that it found, except that one with a spread carrier has to be 0.7 eV lower to count, and one with a carrier trapped elsewhere 0.5 eV. Charges that weren't tried can be lower, as the film itself can trap further carriers. A bond is any contact within 0.45 Å of the covalent radii's sum that no third atom bridges at over 80°. Formation energies have the Fermi level at the method's own valence edge, and exchange atoms with graphite and O₂ molecules. They leave out what the glass itself gained, where undoing the defect shows a gain. An atom's spin or share is that in its Voronoi cell.", "charges_tried": ["+2", "+1", "0", "−1", "−2"], "site": "5 of 6", "place_angstrom": [6.42, 7.59, 2.35], "bonds_of_the_O_that_was_there_in_r2scan": "Si at 1.61, Si at 1.62 Å", "the_host_cells_atoms_by_number_of_bonds_in_r2scan": {"N": {"2": 1, "3": 41, "4": 2}, "O": {"2": 22}, "Si": {"4": 43, "5": 1}}, "structure_before_relaxing_made_from_the_r2scan_host": {"lattice_angstrom": [[11.337, 0.254, -0.166], [0.25, 10.984, -0.148], [-0.163, -0.148, 10.613]], "positions_angstrom": {"N1": [8.77, 9.13, 2.86], "N2": [8.17, 6.69, 4.06], "N3": [2.21, 6.44, 2.21], "N4": [10.74, 3.15, 1.56], "N5": [10.92, 9.67, 0.27], "N6": [0.51, 2.91, 10.1], "N7": [9.17, 7.46, 9.51], "N8": [11.46, 5.09, 3.51], "N9": [9.17, 4.62, 10.14], "N10": [5.64, 9.97, 2.73], "N11": [2.77, 4.83, 10.33], "N12": [8.68, 7.69, 6.68], "N13": [3.48, 1.18, 2.65], "N14": [6.34, 8.63, 5.38], "N15": [10.79, 10.63, 2.88], "N16": [7.32, 0.22, 6.13], "N17": [9.13, 4.55, 5.44], "N18": [8.39, 0.29, 0.86], "N19": [7.36, 4.24, 8.06], "N20": [2.13, 9.41, 2.17], "N21": [6.39, 2.25, 1.66], "N22": [6.63, 4.73, 0.22], "N23": [3.69, 10.61, 0.24], "N24": [2.83, 3.4, 8.26], "N25": [6.66, 5.74, 5.85], "N26": [4.66, 9.15, 8.93], "N27": [-0.02, 8.02, 7.86], "N28": [7.24, 9.33, 8.19], "N29": [7.6, 2.59, 5.81], "N30": [10.2, 1.32, 5.37], "N31": [10.31, 1.21, 9.96], "N32": [4.44, 4.2, 2.03], "N33": [9.78, 2.94, 7.61], "N34": [3.45, 2.3, 0.21], "N35": [5.73, 0.41, 10.11], "N36": [-0.3, 5.66, 1.09], "N37": [4.19, 8.08, 0.94], "N38": [4.15, 10.43, 4.59], "N39": [1.0, 0.55, 1.45], "N40": [5.65, 1.64, 4.31], "N41": [7.08, 4.03, 3.27], "N42": [8.21, 1.09, 3.54], "N43": [3.41, 0.74, 8.56], "N44": [2.04, 3.66, 2.07], "O45": [8.64, 6.83, 1.38], "O46": [0.62, 1.98, 3.82], "O47": [2.84, 9.79, 6.75], "O48": [6.75, 6.8, 8.35], "O49": [4.02, 7.91, 3.65], "O50": [6.67, 9.06, 0.22], "O51": [5.06, 2.29, 6.97], "O52": [0.52, 1.46, 7.72], "O53": [2.27, 8.54, 9.3], "O54": [2.73, 1.44, 6.12], "O55": [5.36, 10.58, 6.89], "O56": [0.43, 7.13, 10.02], "O57": [11.25, 7.84, 2.88], "O58": [0.29, 3.57, 5.98], "O59": [11.05, 6.5, 5.73], "O60": [10.46, 8.98, 5.14], "O61": [1.41, 10.69, 4.75], "O62": [4.72, 5.31, 7.98], "O63": [9.66, 9.9, 8.8], "O64": [2.25, 6.2, 8.05], "O65": [7.69, 2.3, 9.94], "Si66": [3.5, 2.73, 1.89], "Si67": [10.39, 7.86, 6.36], "Si68": [8.01, 7.57, 2.63], "Si69": [0.58, 3.35, 2.93], "Si70": [7.11, 1.43, 0.35], "Si71": [10.76, 5.04, 5.11], "Si72": [2.3, 3.22, 9.9], "Si73": [8.93, 10.81, 2.35], "Si74": [6.29, 5.47, 7.53], "Si75": [9.74, 10.73, 10.17], "Si76": [7.59, 3.95, 9.79], "Si77": [2.58, -0.01, 1.77], "Si78": [4.69, 0.44, 3.59], "Si79": [3.08, 7.94, 2.29], "Si80": [6.16, 4.05, 1.64], "Si81": [10.33, 8.99, 3.55], "Si82": [6.17, 1.63, 5.98], "Si83": [8.44, 3.68, 6.85], "Si84": [0.15, 1.75, 0.7], "Si85": [1.32, 7.36, 8.69], "Si86": [10.75, 4.36, 0.34], "Si87": [8.49, 1.17, 5.27], "Si88": [0.49, 6.15, 2.53], "Si89": [9.52, 6.41, 0.11], "Si90": [6.78, 9.85, 6.6], "Si91": [10.94, 2.48, 6.42], "Si92": [6.19, 9.74, 9.46], "Si93": [2.82, 10.85, 5.51], "Si94": [10.83, 2.22, 8.73], "Si95": [7.42, 7.27, 5.51], "Si96": [6.92, 2.29, 3.3], "Si97": [4.01, 0.77, 10.15], "Si98": [7.69, 5.04, 4.53], "Si99": [-0.05, 0.58, 4.32], "Si100": [3.54, 8.89, 10.19], "Si101": [3.5, 2.04, 7.45], "Si102": [8.02, 7.8, 8.29], "Si103": [5.09, 9.05, 4.19], "Si104": [0.59, 9.96, 1.65], "Si105": [10.56, 8.5, 9.36], "Si106": [3.0, 5.06, 1.48], "Si107": [4.04, 10.19, 7.76], "Si108": [3.27, 5.05, 8.63], "Si109": [5.71, 8.76, 1.49], "C110": [6.42, 7.59, 2.35]}}, "gap_in_hse06_ev": 4.71, "gap_in_r2scan_ev": 3.81, "levels": [{"charges": "+2/+1", "above_valence_edge_in_hse06_ev": -0.67, "below_conduction_edge_in_hse06_ev": 5.38, "above_valence_edge_in_r2scan_ev": -1.21, "notes_on_hse06": ["Here it lies below the valence edge, so charge +2 is at best metastable.", "Here a carrier lies mainly on the film's atoms beyond the defect's first neighbours at charge +1, in a trap that the film has anyway or that the defect made."]}, {"charges": "+1/0", "above_valence_edge_in_hse06_ev": 0.23, "below_conduction_edge_in_hse06_ev": 4.48, "above_valence_edge_in_r2scan_ev": -0.33, "notes_on_hse06": ["Here a carrier lies mainly on the film's atoms beyond the defect's first neighbours at charge +1, in a trap that the film has anyway or that the defect made."]}, {"charges": "0/−1", "above_valence_edge_in_hse06_ev": 2.05, "below_conduction_edge_in_hse06_ev": 2.66, "above_valence_edge_in_r2scan_ev": 1.26}, {"charges": "−1/−2", "above_valence_edge_in_hse06_ev": 2.45, "below_conduction_edge_in_hse06_ev": 2.26, "above_valence_edge_in_r2scan_ev": 1.9}], "vertical_levels": [{"from_charge": "+2", "to_charge": "+1", "above_valence_edge_in_hse06_ev": 2.71, "below_conduction_edge_in_hse06_ev": 2.0}, {"from_charge": "0", "to_charge": "−1", "above_valence_edge_in_hse06_ev": 3.93, "below_conduction_edge_in_hse06_ev": 0.79}, {"from_charge": "−1", "to_charge": "−2", "above_valence_edge_in_hse06_ev": 3.52, "below_conduction_edge_in_hse06_ev": 1.19}, {"from_charge": "−2", "to_charge": "−1", "above_valence_edge_in_hse06_ev": 1.48, "below_conduction_edge_in_hse06_ev": 3.23}], "u_by_charge_in_hse06_ev": {"−1": 0.4}, "states_in_hse06": [{"charge": "+2", "unpaired_electrons": 0, "carriers": "on or beside the defect", "formation_energy_in_r2scan_ev": 8.25, "correction_included_in_hse06_ev": 0.97, "bonds_of_the_added_C": "N at 1.28, Si at 1.89, Si at 1.91 Å", "new_bonds_between_anions": ["N10–C110 at 1.28 Å"], "other_minima": [{"uncorrected_energy_over_this_in_hse06_ev": 0.01, "unpaired_electrons": 2, "carriers": "some trapped elsewhere in the film"}, {"uncorrected_energy_over_this_in_hse06_ev": 0.58, "unpaired_electrons": 0}], "unpaired_electrons_tried_in_either_method": [0, 2], "starts": {"HSE06": 3, "r²SCAN": 20}, "largest_force_ev_per_angstrom": 0.013, "relaxed_positions_of_atoms_that_moved_over_0.15_angstrom": {"N2": [8.03, 6.75, 4.02], "N9": [9.09, 4.64, 10.28], "N10": [5.04, 8.16, 2.76], "N22": [6.53, 5.19, 0.3], "N23": [3.8, 10.35, 0.33], "N34": [3.44, 2.15, 0.2], "N35": [5.76, 0.21, 10.24], "N37": [4.2, 7.31, 0.21], "N38": [4.17, 10.33, 4.39], "N40": [5.61, 1.8, 4.48], "O49": [3.42, 7.89, 4.37], "O50": [6.71, 8.42, -0.07], "O51": [5.17, 2.28, 7.12], "O53": [2.27, 8.6, 9.16], "O54": [3.12, 1.28, 5.86], "O65": [7.39, 2.51, 10.02], "Si68": [7.91, 7.72, 2.63], "Si76": [7.52, 4.13, 9.81], "Si78": [4.2, 0.98, 4.21], "Si79": [3.1, 7.87, 2.71], "Si82": [6.26, 1.67, 6.11], "Si92": [6.22, 9.53, 9.5], "Si93": [2.83, 10.63, 5.44], "Si97": [4.02, 0.56, 10.19], "Si100": [3.59, 8.62, 10.1], "Si103": [4.85, 8.75, 4.44], "Si109": [5.85, 7.0, 0.4], "C110": [6.07, 7.68, 2.16]}}, {"charge": "+1", "unpaired_electrons": 1, "carriers": "some trapped elsewhere in the film", "lowest_of_the_charges_tried_at_fermi_levels": "below 0.23 eV", "formation_energy_in_r2scan_ev": 7.03, "correction_included_in_hse06_ev": 0.39, "bonds_of_the_added_C": "N at 1.52, Si at 1.77, Si at 1.85, Si at 1.93 Å", "new_bonds_between_anions": ["N10–C110 at 1.52 Å"], "atoms_with_most_spin": [{"atom": "N22", "spin": 0.82, "from_the_added_atom_angstrom": 4.8, "bonds": "Si at 1.73, Si at 1.75 Å"}], "other_minima": [{"uncorrected_energy_over_this_in_hse06_ev": 2.38, "unpaired_electrons": 1, "carriers": "on or beside the defect"}], "unpaired_electrons_tried_in_either_method": [1, 3], "starts": {"HSE06": 3, "r²SCAN": 22}, "largest_force_ev_per_angstrom": 0.017, "relaxed_positions_of_atoms_that_moved_over_0.15_angstrom": {"N1": [8.88, 9.24, 2.91], "N2": [7.96, 6.76, 4.05], "N9": [9.02, 4.67, 10.31], "N10": [6.5, 10.38, 2.58], "N13": [3.66, 1.11, 2.56], "N14": [6.27, 8.54, 5.53], "N15": [11.07, 10.62, 2.97], "N36": [-0.51, 5.74, 1.22], "N37": [4.11, 7.9, 0.77], "N38": [4.39, 10.29, 4.28], "O45": [8.24, 6.99, 1.41], "O47": [3.06, 9.71, 6.51], "O49": [3.98, 7.73, 3.6], "O50": [6.66, 8.9, 0.0], "O53": [2.24, 8.55, 9.13], "O54": [3.03, 1.37, 6.0], "O61": [1.62, 10.77, 4.73], "Si68": [7.91, 7.86, 2.76], "Si73": [8.22, 10.76, 2.37], "Si78": [4.98, 0.44, 3.47], "Si81": [10.45, 9.14, 3.58], "Si89": [9.32, 6.5, 0.26], "Si93": [3.09, 10.82, 5.31], "Si100": [3.49, 8.86, 10.04], "Si103": [5.15, 8.75, 4.19], "Si109": [5.64, 8.46, 1.12], "C110": [6.28, 8.88, 2.72]}}, {"charge": "0", "unpaired_electrons": 0, "carriers": "on or beside the defect", "lowest_of_the_charges_tried_at_fermi_levels": "above 0.23 eV and below 2.05 eV", "formation_energy_in_r2scan_ev": 6.7, "bonds_of_the_added_C": "N at 1.52, Si at 1.78, Si at 1.85, Si at 1.93 Å", "new_bonds_between_anions": ["N10–C110 at 1.52 Å"], "unpaired_electrons_tried_in_either_method": [0, 2], "starts": {"HSE06": 1, "r²SCAN": 19}, "largest_force_ev_per_angstrom": 0.022, "relaxed_positions_of_atoms_that_moved_over_0.15_angstrom": {"N1": [8.88, 9.25, 2.93], "N2": [7.97, 6.76, 4.05], "N9": [9.06, 4.67, 10.26], "N10": [6.5, 10.37, 2.57], "N13": [3.66, 1.1, 2.58], "N14": [6.28, 8.54, 5.53], "N15": [11.08, 10.61, 2.97], "N36": [-0.5, 5.73, 1.22], "N37": [4.11, 7.9, 0.77], "N38": [4.39, 10.28, 4.29], "O45": [8.27, 7.0, 1.41], "O47": [3.06, 9.72, 6.52], "O49": [3.99, 7.73, 3.6], "O50": [6.66, 8.88, 0.0], "O53": [2.25, 8.54, 9.14], "O54": [3.03, 1.37, 6.01], "O61": [1.63, 10.77, 4.73], "Si68": [7.93, 7.85, 2.76], "Si73": [8.21, 10.77, 2.37], "Si78": [4.99, 0.44, 3.47], "Si81": [10.45, 9.14, 3.58], "Si89": [9.32, 6.47, 0.25], "Si93": [3.1, 10.82, 5.31], "Si100": [3.5, 8.86, 10.05], "Si103": [5.17, 8.75, 4.19], "Si109": [5.66, 8.4, 1.12], "C110": [6.29, 8.87, 2.72]}}, {"charge": "−1", "unpaired_electrons": 1, "carriers": "on or beside the defect", "lowest_of_the_charges_tried_at_fermi_levels": "above 2.05 eV and below 2.45 eV", "formation_energy_in_r2scan_ev": 7.97, "correction_included_in_hse06_ev": 0.19, "bonds_of_the_added_C": "Si at 1.75, Si at 1.79, Si at 1.83 Å", "atoms_with_most_spin": [{"atom": "C110", "spin": 0.74}], "other_minima": [{"uncorrected_energy_over_this_in_hse06_ev": 0.1, "unpaired_electrons": 1}], "unpaired_electrons_tried_in_either_method": [1], "starts": {"HSE06": 2, "r²SCAN": 19}, "largest_force_ev_per_angstrom": 0.043, "relaxed_positions_of_atoms_that_moved_over_0.15_angstrom": {"N10": [6.25, 10.52, 2.25], "N14": [6.32, 8.51, 5.57], "N15": [11.0, 10.59, 2.98], "N18": [8.24, 0.25, 0.82], "N38": [4.43, 10.25, 4.29], "O45": [8.41, 6.86, 1.44], "O47": [3.06, 9.72, 6.54], "O49": [3.79, 7.81, 3.78], "O54": [3.03, 1.35, 5.99], "O61": [1.63, 10.77, 4.71], "Si68": [7.94, 7.64, 2.78], "Si73": [8.04, 10.71, 2.3], "Si78": [4.91, 0.45, 3.43], "Si89": [9.38, 6.44, 0.22], "Si93": [3.11, 10.78, 5.3], "Si103": [5.16, 8.64, 4.24], "Si109": [5.74, 8.97, 1.44], "C110": [6.2, 8.04, 2.85]}}, {"charge": "−2", "unpaired_electrons": 0, "lowest_of_the_charges_tried_at_fermi_levels": "above 2.45 eV", "formation_energy_in_r2scan_ev": 9.86, "correction_included_in_hse06_ev": 0.89, "bonds_of_the_added_C": "Si at 1.73, Si at 1.74, Si at 1.78 Å", "unpaired_electrons_tried_in_either_method": [0], "starts": {"HSE06": 1, "r²SCAN": 10}, "largest_force_ev_per_angstrom": 0.043, "relaxed_positions_of_atoms_that_moved_over_0.15_angstrom": {"N2": [8.28, 6.69, 4.17], "N10": [6.25, 10.53, 2.21], "N14": [6.32, 8.49, 5.58], "N15": [11.0, 10.58, 2.98], "N18": [8.24, 0.25, 0.82], "N38": [4.46, 10.23, 4.27], "O45": [8.44, 6.87, 1.47], "O47": [3.07, 9.72, 6.54], "O49": [3.7, 7.86, 3.82], "O54": [3.05, 1.33, 5.98], "O61": [1.65, 10.77, 4.71], "Si68": [7.87, 7.63, 2.8], "Si73": [8.02, 10.69, 2.3], "Si78": [4.93, 0.42, 3.41], "Si89": [9.38, 6.44, 0.24], "Si93": [3.14, 10.76, 5.27], "Si103": [5.2, 8.57, 4.18], "C110": [6.14, 7.84, 2.85]}}]}